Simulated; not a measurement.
{"formula": "YPd2Sb", "space_group": "Fm-3m", "property": "Mössbauer parameters", "of": {"nucleus": "121Sb"}, "method": {"name": "r²SCAN", "program": "dft", "known_error": "In our tests its isomer shifts missed 16 measured ones by 0.5 mm/s on average, and its quadrupole couplings missed 83 measured ones of various elements, three of them Sb's, by 10% in the median."}, "notes": ["The parameters are for atoms at rest. Velocities are for the γ ray of 37.13 keV.", "The isomer shift is against InSb, from the density at the nucleus by a straight line that is fitted to the measured shifts of 16 sites. In our tests that line put InSb itself at +0.47 mm/s, and not at zero. How well it ranks similar crystals hasn't been tested.", "The values leave out spin–orbit coupling."], "structure": {"cell": {"a": 6.773}, "sites": [["Y", "4a", 0, 0, 0], ["Pd", "8c", 0.25, 0.25, 0.25], ["Sb", "4b", 0.5, 0.5, 0.5]], "relaxed_in": "r²SCAN", "starting_structure": "a calculated one from the Materials Cloud three-dimensional crystals database, as copied in the data set Massive Atomic Diversity"}, "values": {"sites": {"Sb": {"isomer_shift_mm_per_s": 1.52, "quadrupole_coupling_mm_per_s": 0}}}, "ground_state": {"method": "r²SCAN", "program": "dft", "energy_above_hull_meV_per_atom": 120, "magnetic_order": "none"}, "notes_on_the_results": {"notes": ["By Löwdin's projections, Sb's valence shell holds 1.53 s and 3.66 p electrons. These counts move charge from anions to cations, so they compare only between sites with like neighbours, and to about 0.03 electron. In a few test crystals an s electron was worth about −19 mm/s of shift, and a p electron +1."]}, "run_times": {"this_property": ["r²SCAN single point with electric field gradients, 2 runs (4 atoms): 8 s (17×17×17 k-mesh) and 15 s (23×23×23 k-mesh) on 4 vCPUs (Intel Xeon).", "r²SCAN single point (4 atoms, 14×14×14 k-mesh): 8 s on 4 vCPUs (AMD EPYC).", "Together these used 2.1 vCPU-minutes."]}}